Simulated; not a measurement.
{"material": "amorphous Si₁O₀.₈N₀.₈ on InAs", "family": "amorphous insulators on silicon, germanium and other cubic channels", "design": {"channel": "InAs", "host": "Si", "guest": null, "share": 0.4, "nitrogen": 0.5}, "what": "one periodic stack of amorphous Si₁O₀.₈N₀.₈ and InAs(001), with two interfaces", "formula": "In48As40N62O63Si72", "method": "A stack is periodic, with two abrupt interfaces on InAs(001), and has no native oxide, interlayer, hydrogen or fixed charge. Both of the channel's faces end in In. The insulator has just enough extra anions to take the electrons of the faces' cut bonds. The insulator was melted and quenched between the faces by the learned potential PET-MAD, with every mass set to 25 u, under restraints that keep the channel whole, its back bonds free of anions, the anions apart and the film unpolarised. Then r²SCAN relaxed it for up to about eight steps at one k-point, with the channel's inner planes held, and lined up the two sides by the potentials at their atoms. The insulator's edges are medians over 5 cells of the glass alone, which PET-MAD quenched and r²SCAN relaxed. They are from PBE0 with 1/ε∞ of exact exchange, in one snapshot of PET-MAD's zero-point and 300 K vibrations. The channel's edges are HSE06's at r²SCAN's lattice, with the valence edge raised as spin–orbit coupling raises r²SCAN's. The code is our DFT code, but for the channel's lattice and spin–orbit shift and the glass's ε∞, which are VASP's.", "check_against_measurements": {"summary": "This method failed its check, against internal photoemission from one group on 12 channels and photoemission from seven groups on silicon. Between channels, a change in the insulator's conduction edge over the channel's valence edge was 0.68 eV off (root mean square), where 0.5 was allowed and predicting no change gives 0.70. A change of insulator was 0.69 eV off for electrons, against 0.64, and 0.87 for holes, against 0.92. Without silica, both were about twice as far off as predicting no change. Against internal photoemission, the conduction edges of insulators other than silica lay 0.5 eV too low on silicon, on average, and 0.5 eV too high on germanium. Barriers for holes were 0.7 eV too high on average, and Al₂O₃'s and HfO₂'s on silicon 0.9 to 2.3 eV too high. Nine of the alloy channels weren't compared, SiGe among them. The channel's gap, which the barrier for electrons subtracts, is unchecked, as are the density, the permittivity and the bonds.", "properties": {}}, "caveats": ["The potential feels no long-range field, and it sets where the ions near the interface end up, and so the interface's dipole. Melting eight pairs again in r²SCAN moved their mean barriers by up to 0.7 eV, and the standard errors leave that out.", "A stack has a gap if r²SCAN gives it over 0.3 eV at its one k-point. The others are averaged in, and the mean is unsound if they are the majority.", "By our own rule, a cell is partly crystallised if its cations' strongest Bragg peak is over half a perfect crystal's. Glassy ones have 0.15 to 0.4 of it, and some lie between.", "The hybrid's gaps of these glasses can miss those of real films by about 2 eV either way. Silica's is 9.9 eV against a measured 8.9 (Afanas'ev and Stesmans, 2000)."], "this_stack": {"electron_barrier_ev": 3.98, "hole_barrier_ev": 2.212, "r2scan_gap_at_one_k_point_ev": 0.501}, "mean_of_all_stacks": {"electron_barrier_ev": 4.072, "hole_barrier_ev": 2.12, "percent_with_a_gap": 50.0}, "partly_crystallised": false, "strongest_bragg_peak_of_the_cations": 0.159, "mean_atom_of_the_channel_faces": {"bonds_to_insulator_anions": 2.125, "bonds_to_insulator_cations": 0.312, "bonds_along_the_face": 0.0, "share_with_under_four_bonds": 0.062}, "largest_force_left_ev_angstrom": 0.089, "quench_ps": 13.8, "structure_from_learned_potential": {"lattice_angstrom": [[12.219, 0.0, 0.0], [0.0, 12.219, 0.0], [0.0, 0.0, 34.009]], "sites_fractional": [["In", 0.9986, 0.0145, 0.4408], ["In", 0.17, 0.2494, 0.4411], ["In", 0.9897, 0.5118, 0.4496], ["In", 0.2951, 0.7899, 0.4491], ["In", 0.506, 0.0319, 0.4409], ["In", 0.7628, 0.3179, 0.4656], ["In", 0.568, 0.5337, 0.4484], ["In", 0.7621, 0.7786, 0.4347], ["As", 0.1034, 0.399, 0.3959], ["As", 0.3633, 0.1538, 0.4058], ["As", 0.1388, 0.88, 0.4051], ["As", 0.3924, 0.6267, 0.4117], ["As", 0.6466, 0.3815, 0.4018], ["As", 0.8607, 0.1468, 0.4081], ["As", 0.6217, 0.8956, 0.3979], ["As", 0.887, 0.6405, 0.3997], ["In", 0.992, 0.2457, 0.3577], ["In", 0.2601, 0.0107, 0.3595], ["In", 0.0147, 0.7608, 0.3572], ["In", 0.2586, 0.507, 0.3597], ["In", 0.5053, 0.2573, 0.3598], ["In", 0.7618, 0.0155, 0.3579], ["In", 0.5014, 0.7516, 0.3586], ["In", 0.7615, 0.5092, 0.357], ["As", 0.125, 0.125, 0.3144], ["As", 0.375, 0.375, 0.3144], ["As", 0.125, 0.625, 0.3144], ["As", 0.375, 0.875, 0.3144], ["As", 0.625, 0.125, 0.3144], ["As", 0.875, 0.375, 0.3144], ["As", 0.625, 0.625, 0.3144], ["As", 0.875, 0.875, 0.3144], ["In", 0.0, 0.0, 0.2695], ["In", 0.25, 0.25, 0.2695], ["In", 0.0, 0.5, 0.2695], ["In", 0.25, 0.75, 0.2695], ["In", 0.5, 0.0, 0.2695], ["In", 0.75, 0.25, 0.2695], ["In", 0.5, 0.5, 0.2695], ["In", 0.75, 0.75, 0.2695], ["As", 0.125, 0.375, 0.2246], ["As", 0.375, 0.125, 0.2246], ["As", 0.125, 0.875, 0.2246], ["As", 0.375, 0.625, 0.2246], ["As", 0.625, 0.375, 0.2246], ["As", 0.875, 0.125, 0.2246], ["As", 0.625, 0.875, 0.2246], ["As", 0.875, 0.625, 0.2246], ["In", 0.0, 0.25, 0.1796], ["In", 0.25, 0.0, 0.1796], ["In", 0.0, 0.75, 0.1796], ["In", 0.25, 0.5, 0.1796], ["In", 0.5, 0.25, 0.1796], ["In", 0.75, 0.0, 0.1796], ["In", 0.5, 0.75, 0.1796], ["In", 0.75, 0.5, 0.1796], ["As", 0.125, 0.125, 0.1347], ["As", 0.375, 0.375, 0.1347], ["As", 0.125, 0.625, 0.1347], ["As", 0.375, 0.875, 0.1347], ["As", 0.625, 0.125, 0.1347], ["As", 0.875, 0.375, 0.1347], ["As", 0.625, 0.625, 0.1347], ["As", 0.875, 0.875, 0.1347], ["In", 0.996, 0.0051, 0.0881], ["In", 0.2441, 0.2546, 0.0939], ["In", 0.9929, 0.5068, 0.0919], ["In", 0.2472, 0.7539, 0.092], ["In", 0.5055, 0.9945, 0.0881], ["In", 0.7398, 0.2589, 0.0912], ["In", 0.4961, 0.5113, 0.0899], ["In", 0.7338, 0.7628, 0.0897], ["As", 0.1166, 0.3745, 0.0503], ["As", 0.379, 0.1392, 0.0512], ["As", 0.1376, 0.8824, 0.0472], ["As", 0.3644, 0.6326, 0.044], ["As", 0.6315, 0.3973, 0.0447], ["As", 0.8542, 0.129, 0.0476], ["As", 0.6098, 0.8656, 0.0342], ["As", 0.8714, 0.6432, 0.0493], ["In", 0.0066, 0.2339, 0.0075], ["In", 0.24, 0.0416, 0.0073], ["In", 0.0066, 0.7603, 0.0069], ["In", 0.2299, 0.5061, 0.0057], ["In", 0.4692, 0.2925, 0.0099], ["In", 0.7556, 0.9931, 0.9982], ["In", 0.4706, 0.7259, 0.9859], ["In", 0.7984, 0.4885, 0.005], ["O", 0.3158, 0.1031, 0.8736], ["N", 0.3152, 0.2661, 0.5933], ["Si", 0.3234, 0.1579, 0.9176], ["Si", 0.4257, 0.798, 0.8932], ["Si", 0.8163, 0.0017, 0.5755], ["O", 0.9706, 0.3171, 0.7312], ["O", 0.8751, 0.187, 0.6744], ["N", 0.0952, 0.3056, 0.4984], ["O", 0.5833, 0.9096, 0.813], ["Si", 0.2046, 0.45, 0.7326], ["N", 0.474, 0.6197, 0.6887], ["Si", 0.0773, 0.9724, 0.8692], ["N", 0.6924, 0.5406, 0.727], ["N", 0.7198, 0.5987, 0.8976], ["O", 0.2211, 0.4169, 0.6354], ["Si", 0.9894, 0.455, 0.6657], ["Si", 0.7389, 0.4124, 0.6395], ["N", 0.2989, 0.8753, 0.7445], ["Si", 0.6024, 0.6362, 0.9111], ["Si", 0.654, 0.9917, 0.716], ["N", 0.0417, 0.5414, 0.6303], ["Si", 0.0338, 0.3228, 0.773], ["Si", 0.9962, 0.5825, 0.5849], ["N", 0.2574, 0.1688, 0.6597], ["Si", 0.7758, 0.0946, 0.7591], ["O", 0.5596, 0.8577, 0.6057], ["Si", 0.1938, 0.3365, 0.5995], ["O", 0.0766, 0.6142, 0.9866], ["Si", 0.5871, 0.2276, 0.804], ["O", 0.6725, 0.751, 0.7651], ["O", 0.9054, 0.8655, 0.9761], ["Si", 0.0988, 0.428, 0.5241], ["N", 0.493, 0.4201, 0.7256], ["N", 0.8107, 0.0319, 0.9429], ["Si", 0.9789, 0.1846, 0.8856], ["N", 0.4205, 0.8009, 0.5482], ["O", 0.612, 0.102, 0.4807], ["N", 0.4865, 0.2115, 0.6994], ["N", 0.8523, 0.463, 0.4798], ["N", 0.8805, 0.1116, 0.6006], ["N", 0.3301, 0.0326, 0.6016], ["O", 0.9909, 0.8959, 0.844], ["O", 0.7053, 0.184, 0.7885], ["O", 0.226, 0.7421, 0.5146], ["Si", 0.8534, 0.4345, 0.5291], ["O", 0.9875, 0.5811, 0.917], ["O", 0.703, 0.1172, 0.7176], ["O", 0.0172, 0.7574, 0.5026], ["Si", 0.5618, 0.9908, 0.8516], ["Si", 0.5705, 0.2379, 0.9337], ["N", 0.153, 0.4457, 0.9509], ["Si", 0.7308, 0.2368, 0.5604], ["Si", 0.6515, 0.6198, 0.7671], ["N", 0.4703, 0.6614, 0.6179], ["Si", 0.7773, 0.5864, 0.8536], ["Si", 0.8822, 0.8185, 0.8541], ["Si", 0.0073, 0.6194, 0.8716], ["N", 0.6692, 0.9997, 0.8788], ["Si", 0.123, 0.1702, 0.512], ["Si", 0.5781, 0.6249, 0.6505], ["N", 0.5927, 0.243, 0.5451], ["O", 0.0317, 0.1881, 0.93], ["Si", 0.6655, 0.8527, 0.6356], ["Si", 0.2492, 0.851, 0.6978], ["Si", 0.9048, 0.9304, 0.9339], ["Si", 0.9078, 0.835, 0.509], ["Si", 0.4621, 0.4685, 0.9398], ["O", 0.9568, 0.3126, 0.8792], ["Si", 0.4238, 0.3053, 0.7302], ["O", 0.4798, 0.5338, 0.8509], ["O", 0.2674, 0.9462, 0.5302], ["O", 0.8795, 0.8896, 0.4668], ["Si", 0.2715, 0.4002, 0.9336], ["Si", 0.1684, 0.8334, 0.7618], ["O", 0.6543, 0.675, 0.4745], ["O", 0.3963, 0.8053, 0.9397], ["O", 0.9036, 0.682, 0.5924], ["Si", 0.6919, 0.8638, 0.7912], ["O", 0.5447, 0.7376, 0.8895], ["O", 0.2652, 0.5201, 0.8333], ["Si", 0.2828, 0.8235, 0.548], ["N", 0.6111, 0.6715, 0.5584], ["O", 0.0208, 0.3259, 0.6611], ["N", 0.3131, 0.0999, 0.7323], ["N", 0.812, 0.298, 0.5272], ["Si", 0.3954, 0.1497, 0.8131], ["Si", 0.3554, 0.1639, 0.6229], ["O", 0.2926, 0.2306, 0.8178], ["O", 0.6629, 0.7282, 0.6537], ["O", 0.5466, 0.4555, 0.5622], ["N", 0.6847, 0.5732, 0.8142], ["O", 0.8282, 0.4636, 0.8545], ["O", 0.5207, 0.9992, 0.7259], ["Si", 0.5115, 0.7487, 0.5823], ["N", 0.2411, 0.0785, 0.9452], ["N", 0.1015, 0.2001, 0.7812], ["O", 0.9353, 0.4406, 0.9741], ["N", 0.7157, 0.0866, 0.555], ["O", 0.1424, 0.7799, 0.7179], ["N", 0.7261, 0.9587, 0.757], ["N", 0.9111, 0.9106, 0.5521], ["N", 0.0363, 0.9741, 0.9183], ["O", 0.6784, 0.143, 0.6458], ["Si", 0.1688, 0.5291, 0.6525], ["Si", 0.561, 0.5022, 0.8148], ["N", 0.199, 0.9478, 0.6657], ["O", 0.1435, 0.3303, 0.8443], ["Si", 0.5923, 0.1084, 0.5281], ["O", 0.3074, 0.5384, 0.7365], ["Si", 0.5357, 0.3613, 0.5286], ["Si", 0.38, 0.6808, 0.6556], ["O", 0.2715, 0.2807, 0.913], ["Si", 0.0173, 0.146, 0.5904], ["N", 0.6522, 0.3476, 0.6741], ["N", 0.0732, 0.0822, 0.9954], ["Si", 0.8464, 0.7935, 0.575], ["Si", 0.1617, 0.2071, 0.8275], ["N", 0.372, 0.4056, 0.9736], ["N", 0.3367, 0.0234, 0.8063], ["O", 0.5937, 0.2159, 0.9795], ["Si", 0.2706, 0.0003, 0.7638], ["Si", 0.0417, 0.0865, 0.759], ["Si", 0.482, 0.8955, 0.5171], ["N", 0.1328, 0.4266, 0.775], ["N", 0.7657, 0.3026, 0.6076], ["O", 0.7899, 0.8478, 0.8222], ["Si", 0.626, 0.4331, 0.7124], ["O", 0.4868, 0.1905, 0.6276], ["O", 0.8547, 0.4547, 0.6607], ["N", 0.5333, 0.5871, 0.9502], ["Si", 0.0989, 0.0787, 0.9465], ["N", 0.1202, 0.1014, 0.4688], ["N", 0.283, 0.3248, 0.7234], ["N", 0.2635, 0.1651, 0.5286], ["O", 0.4068, 0.3396, 0.5188], ["O", 0.6629, 0.9304, 0.6742], ["N", 0.0948, 0.1442, 0.7042], ["N", 0.9762, 0.4709, 0.5528], ["O", 0.8609, 0.8471, 0.8999], ["O", 0.1086, 0.7052, 0.8716], ["O", 0.2381, 0.8282, 0.5927], ["Si", 0.3047, 0.2948, 0.5443], ["Si", 0.035, 0.5176, 0.9555], ["Si", 0.9838, 0.2372, 0.6937], ["O", 0.7594, 0.5058, 0.5545], ["O", 0.5941, 0.4091, 0.4896], ["N", 0.91, 0.0974, 0.7564], ["N", 0.3513, 0.4943, 0.9078], ["O", 0.9383, 0.3466, 0.8039], ["Si", 0.2074, 0.7678, 0.8498], ["N", 0.8923, 0.677, 0.8508], ["Si", 0.8021, 0.1848, 0.6342], ["N", 0.4392, 0.9232, 0.8702], ["Si", 0.1085, 0.6676, 0.5176], ["Si", 0.2374, 0.1991, 0.7082], ["N", 0.2045, 0.9069, 0.8614], ["N", 0.1115, 0.4923, 0.697], ["Si", 0.748, 0.0869, 0.9016], ["Si", 0.9412, 0.4053, 0.8466], ["N", 0.5216, 0.1321, 0.8346], ["O", 0.4536, 0.172, 0.9258], ["O", 0.5779, 0.3634, 0.8115], ["N", 0.4712, 0.0302, 0.5343], ["Si", 0.2861, 0.911, 0.6272], ["Si", 0.1544, 0.4526, 0.8246], ["Si", 0.4546, 0.1103, 0.731], ["O", 0.6779, 0.2022, 0.9094], ["N", 0.0408, 0.5059, 0.8455], ["Si", 0.3546, 0.5679, 0.865], ["N", 0.3442, 0.8153, 0.6619], ["N", 0.5126, 0.5823, 0.7747], ["N", 0.6575, 0.525, 0.6254], ["Si", 0.6442, 0.5395, 0.5743], ["N", 0.0845, 0.1163, 0.8571], ["Si", 0.4416, 0.5511, 0.7329], ["O", 0.098, 0.6507, 0.5649], ["O", 0.1758, 0.7614, 0.8016], ["O", 0.0754, 0.0686, 0.623], ["N", 0.128, 0.9753, 0.7669], ["O", 0.0801, 0.2636, 0.5963], ["Si", 0.5785, 0.223, 0.6613], ["Si", 0.1512, 0.0752, 0.6609], ["N", 0.8039, 0.7514, 0.5274], ["Si", 0.3215, 0.9803, 0.8548], ["N", 0.332, 0.7115, 0.866], ["N", 0.113, 0.5462, 0.4939], ["Si", 0.3325, 0.0523, 0.5488], ["O", 0.6091, 0.8547, 0.5145], ["O", 0.2619, 0.6203, 0.6521], ["N", 0.4656, 0.2099, 0.7707], ["N", 0.2086, 0.3989, 0.5543], ["O", 0.4249, 0.89, 0.4731], ["Si", 0.6698, 0.7324, 0.518], ["O", 0.0429, 0.1144, 0.5453], ["O", 0.8638, 0.1232, 0.8779], ["N", 0.7739, 0.8826, 0.6048], ["O", 0.5455, 0.37, 0.9255]]}, "structure_after_r2scan": {"lattice_angstrom": [[12.219, 0.0, 0.0], [0.0, 12.219, 0.0], [0.0, 0.0, 34.009]], "sites_fractional": [["In", 0.0005, 0.9989, 0.4415], ["In", 0.175, 0.2363, 0.4408], ["In", 0.9916, 0.4938, 0.4509], ["In", 0.2946, 0.7752, 0.4491], ["In", 0.5058, 0.0189, 0.4436], ["In", 0.7665, 0.295, 0.466], ["In", 0.5742, 0.5132, 0.4486], ["In", 0.7605, 0.7676, 0.4362], ["As", 0.1064, 0.3886, 0.3962], ["As", 0.3666, 0.1454, 0.4077], ["As", 0.1406, 0.8687, 0.4044], ["As", 0.3955, 0.6144, 0.412], ["As", 0.6524, 0.3677, 0.4005], ["As", 0.862, 0.1361, 0.4099], ["As", 0.6223, 0.8871, 0.3989], ["As", 0.8883, 0.6305, 0.4022], ["In", 0.9885, 0.2418, 0.3586], ["In", 0.2583, 0.0072, 0.3606], ["In", 0.0094, 0.7548, 0.3579], ["In", 0.2573, 0.5048, 0.3604], ["In", 0.5025, 0.254, 0.3603], ["In", 0.7581, 0.0112, 0.3587], ["In", 0.4982, 0.7467, 0.3596], ["In", 0.7597, 0.5072, 0.3576], ["As", 0.125, 0.125, 0.3144], ["As", 0.375, 0.375, 0.3144], ["As", 0.125, 0.625, 0.3144], ["As", 0.375, 0.875, 0.3144], ["As", 0.625, 0.125, 0.3144], ["As", 0.875, 0.375, 0.3144], ["As", 0.625, 0.625, 0.3144], ["As", 0.875, 0.875, 0.3144], ["In", 0.0, 0.0, 0.2695], ["In", 0.25, 0.25, 0.2695], ["In", 0.0, 0.5, 0.2695], ["In", 0.25, 0.75, 0.2695], ["In", 0.5, 0.0, 0.2695], ["In", 0.75, 0.25, 0.2695], ["In", 0.5, 0.5, 0.2695], ["In", 0.75, 0.75, 0.2695], ["As", 0.125, 0.375, 0.2246], ["As", 0.375, 0.125, 0.2246], ["As", 0.125, 0.875, 0.2246], ["As", 0.375, 0.625, 0.2246], ["As", 0.625, 0.375, 0.2246], ["As", 0.875, 0.125, 0.2246], ["As", 0.625, 0.875, 0.2246], ["As", 0.875, 0.625, 0.2246], ["In", 0.0, 0.25, 0.1796], ["In", 0.25, 0.0, 0.1796], ["In", 0.0, 0.75, 0.1796], ["In", 0.25, 0.5, 0.1796], ["In", 0.5, 0.25, 0.1796], ["In", 0.75, 0.0, 0.1796], ["In", 0.5, 0.75, 0.1796], ["In", 0.75, 0.5, 0.1796], ["As", 0.125, 0.125, 0.1347], ["As", 0.375, 0.375, 0.1347], ["As", 0.125, 0.625, 0.1347], ["As", 0.375, 0.875, 0.1347], ["As", 0.625, 0.125, 0.1347], ["As", 0.875, 0.375, 0.1347], ["As", 0.625, 0.625, 0.1347], ["As", 0.875, 0.875, 0.1347], ["In", 0.9918, 0.0064, 0.0849], ["In", 0.2477, 0.2507, 0.0941], ["In", 0.9945, 0.5034, 0.0915], ["In", 0.2493, 0.7515, 0.0915], ["In", 0.5091, 0.9872, 0.0881], ["In", 0.7455, 0.2539, 0.0903], ["In", 0.4992, 0.5068, 0.0893], ["In", 0.7356, 0.7623, 0.0869], ["As", 0.1095, 0.3604, 0.0526], ["As", 0.3749, 0.1257, 0.0523], ["As", 0.1301, 0.871, 0.0465], ["As", 0.3608, 0.6206, 0.0443], ["As", 0.6294, 0.3879, 0.0435], ["As", 0.8598, 0.1382, 0.0425], ["As", 0.6069, 0.8648, 0.0324], ["As", 0.867, 0.6279, 0.0473], ["In", 0.0116, 0.2455, 0.9957], ["In", 0.2306, 0.0318, 0.0092], ["In", 0.0106, 0.7357, 0.0059], ["In", 0.2307, 0.4805, 0.0086], ["In", 0.475, 0.27, 0.0111], ["In", 0.7216, 0.0299, 0.9966], ["In", 0.466, 0.7069, 0.9857], ["In", 0.7888, 0.4786, 0.9995], ["O", 0.3077, 0.0714, 0.8756], ["N", 0.3251, 0.2408, 0.5925], ["Si", 0.3197, 0.1253, 0.9193], ["Si", 0.4205, 0.767, 0.8925], ["Si", 0.8217, 0.9769, 0.5762], ["O", 0.9773, 0.2808, 0.7296], ["O", 0.881, 0.154, 0.6752], ["N", 0.1025, 0.2848, 0.4976], ["O", 0.5762, 0.8795, 0.8137], ["Si", 0.2051, 0.4182, 0.7323], ["N", 0.4751, 0.5901, 0.6887], ["Si", 0.0717, 0.9398, 0.8711], ["N", 0.6931, 0.5096, 0.7302], ["N", 0.7161, 0.5636, 0.9009], ["O", 0.2221, 0.3876, 0.6359], ["Si", 0.9886, 0.4317, 0.6653], ["Si", 0.7411, 0.386, 0.6402], ["N", 0.2954, 0.849, 0.7442], ["Si", 0.598, 0.6058, 0.9125], ["Si", 0.6558, 0.9619, 0.717], ["N", 0.0441, 0.5181, 0.6305], ["Si", 0.0344, 0.289, 0.7719], ["Si", 0.0009, 0.5591, 0.5848], ["N", 0.2712, 0.138, 0.6578], ["Si", 0.7697, 0.0613, 0.7635], ["O", 0.563, 0.8317, 0.6064], ["Si", 0.202, 0.3081, 0.5993], ["O", 0.0821, 0.5879, 0.9852], ["Si", 0.5804, 0.1969, 0.8054], ["O", 0.6668, 0.7193, 0.7671], ["O", 0.9085, 0.8374, 0.9771], ["Si", 0.1054, 0.4054, 0.5243], ["N", 0.494, 0.3905, 0.7254], ["N", 0.8036, 0.0085, 0.9439], ["Si", 0.971, 0.151, 0.8828], ["N", 0.4268, 0.7764, 0.5476], ["O", 0.6214, 0.0823, 0.4813], ["N", 0.4913, 0.1817, 0.6995], ["N", 0.8552, 0.4405, 0.4803], ["N", 0.8884, 0.0858, 0.6008], ["N", 0.3394, 0.0045, 0.6004], ["O", 0.9844, 0.8636, 0.8463], ["O", 0.6986, 0.1518, 0.7913], ["O", 0.231, 0.7186, 0.5144], ["Si", 0.8587, 0.4107, 0.5296], ["O", 0.9885, 0.5468, 0.9168], ["O", 0.7087, 0.086, 0.72], ["O", 0.0227, 0.7355, 0.5024], ["Si", 0.5549, 0.9602, 0.8524], ["Si", 0.5671, 0.2029, 0.9348], ["N", 0.1462, 0.4031, 0.9545], ["Si", 0.7361, 0.2135, 0.5612], ["Si", 0.6479, 0.5882, 0.7693], ["N", 0.4726, 0.6354, 0.6177], ["Si", 0.771, 0.5554, 0.8558], ["Si", 0.8739, 0.7888, 0.8568], ["Si", 0.003, 0.587, 0.8712], ["N", 0.6593, 0.9672, 0.8811], ["Si", 0.1291, 0.1483, 0.5105], ["Si", 0.5795, 0.5966, 0.6504], ["N", 0.5983, 0.2197, 0.5455], ["O", 0.027, 0.1636, 0.9267], ["Si", 0.6694, 0.8249, 0.6361], ["Si", 0.2486, 0.8245, 0.697], ["Si", 0.897, 0.9044, 0.9367], ["Si", 0.9134, 0.813, 0.5092], ["Si", 0.4568, 0.4411, 0.9425], ["O", 0.9447, 0.277, 0.8748], ["Si", 0.4246, 0.2758, 0.7293], ["O", 0.4734, 0.4996, 0.8527], ["O", 0.2732, 0.9209, 0.5291], ["O", 0.8845, 0.8718, 0.4677], ["Si", 0.2685, 0.3692, 0.936], ["Si", 0.1682, 0.8028, 0.7615], ["O", 0.6568, 0.654, 0.4746], ["O", 0.3895, 0.776, 0.9388], ["O", 0.9076, 0.6577, 0.5921], ["Si", 0.6853, 0.8318, 0.7928], ["O", 0.5403, 0.7056, 0.8901], ["O", 0.2596, 0.4875, 0.8351], ["Si", 0.2891, 0.799, 0.5476], ["N", 0.6174, 0.6476, 0.5589], ["O", 0.0121, 0.3032, 0.6579], ["N", 0.3122, 0.0709, 0.7318], ["N", 0.8164, 0.2751, 0.5278], ["Si", 0.3915, 0.1205, 0.8125], ["Si", 0.3663, 0.1364, 0.6214], ["O", 0.2924, 0.2044, 0.82], ["O", 0.6654, 0.6998, 0.6535], ["O", 0.5508, 0.4336, 0.56], ["N", 0.6763, 0.5441, 0.8172], ["O", 0.8227, 0.4331, 0.8543], ["O", 0.5219, 0.9706, 0.7254], ["Si", 0.5158, 0.7234, 0.5825], ["N", 0.2349, 0.0489, 0.9468], ["N", 0.1009, 0.1667, 0.7828], ["O", 0.9359, 0.4139, 0.9758], ["N", 0.721, 0.0631, 0.5563], ["O", 0.1418, 0.7521, 0.7172], ["N", 0.7218, 0.926, 0.7589], ["N", 0.9157, 0.8865, 0.5527], ["N", 0.029, 0.9495, 0.92], ["O", 0.686, 0.1145, 0.6474], ["Si", 0.1701, 0.5004, 0.6527], ["Si", 0.5544, 0.471, 0.8161], ["N", 0.2033, 0.9217, 0.6642], ["O", 0.1388, 0.2995, 0.8458], ["Si", 0.5993, 0.0852, 0.5287], ["O", 0.3069, 0.5077, 0.7364], ["Si", 0.5408, 0.3363, 0.5277], ["Si", 0.3821, 0.6521, 0.6556], ["O", 0.2735, 0.2504, 0.9154], ["Si", 0.0244, 0.1184, 0.5884], ["N", 0.6563, 0.3197, 0.675], ["N", 0.0675, 0.0826, 0.9956], ["Si", 0.8508, 0.7691, 0.575], ["Si", 0.1618, 0.1775, 0.8288], ["N", 0.3671, 0.3806, 0.9767], ["N", 0.3278, 0.9968, 0.8071], ["O", 0.5976, 0.1724, 0.9806], ["Si", 0.2662, 0.9735, 0.7635], ["Si", 0.0309, 0.0465, 0.7743], ["Si", 0.4881, 0.8712, 0.5166], ["N", 0.1342, 0.392, 0.775], ["N", 0.7706, 0.2756, 0.6088], ["O", 0.7812, 0.8161, 0.8249], ["Si", 0.6285, 0.4036, 0.7136], ["O", 0.4969, 0.1639, 0.6269], ["O", 0.8535, 0.4357, 0.6619], ["N", 0.5284, 0.5597, 0.9521], ["Si", 0.0919, 0.0566, 0.9469], ["N", 0.1284, 0.0829, 0.4666], ["N", 0.2837, 0.2948, 0.7222], ["N", 0.2679, 0.1401, 0.5282], ["O", 0.4124, 0.3135, 0.5175], ["O", 0.667, 0.9016, 0.675], ["N", 0.1029, 0.1234, 0.6966], ["N", 0.9822, 0.4471, 0.5527], ["O", 0.8524, 0.8219, 0.9022], ["O", 0.1046, 0.6723, 0.8709], ["O", 0.2441, 0.8018, 0.5921], ["Si", 0.311, 0.2698, 0.5436], ["Si", 0.0375, 0.4891, 0.9558], ["Si", 0.9929, 0.209, 0.6904], ["O", 0.7653, 0.4809, 0.5555], ["O", 0.5992, 0.3814, 0.488], ["N", 0.9032, 0.0633, 0.768], ["N", 0.3457, 0.4657, 0.9103], ["O", 0.9347, 0.3193, 0.8006], ["Si", 0.2033, 0.7363, 0.8495], ["N", 0.8854, 0.647, 0.8537], ["Si", 0.809, 0.1571, 0.635], ["N", 0.4324, 0.8922, 0.87], ["Si", 0.1134, 0.6454, 0.5177], ["Si", 0.2396, 0.1695, 0.7053], ["N", 0.1985, 0.8747, 0.8624], ["N", 0.1111, 0.4623, 0.6969], ["Si", 0.7419, 0.055, 0.9012], ["Si", 0.9337, 0.3745, 0.8438], ["N", 0.5147, 0.1014, 0.8355], ["O", 0.4504, 0.1372, 0.9285], ["O", 0.571, 0.3323, 0.8131], ["N", 0.4768, 0.0068, 0.5327], ["Si", 0.2922, 0.8836, 0.6268], ["Si", 0.1498, 0.4202, 0.8247], ["Si", 0.4536, 0.0805, 0.7303], ["O", 0.673, 0.1732, 0.909], ["N", 0.0341, 0.4745, 0.8441], ["Si", 0.3489, 0.536, 0.8663], ["N", 0.3458, 0.7864, 0.662], ["N", 0.5086, 0.55, 0.7756], ["N", 0.658, 0.4964, 0.6253], ["Si", 0.6487, 0.5144, 0.5743], ["N", 0.0782, 0.082, 0.8556], ["Si", 0.441, 0.5207, 0.7327], ["O", 0.1027, 0.6276, 0.5649], ["O", 0.1755, 0.7293, 0.8011], ["O", 0.091, 0.0355, 0.6168], ["N", 0.1243, 0.9424, 0.7695], ["O", 0.0888, 0.2345, 0.5964], ["Si", 0.5848, 0.1949, 0.6617], ["Si", 0.1589, 0.0502, 0.6567], ["N", 0.8093, 0.7285, 0.5269], ["Si", 0.3146, 0.9505, 0.8553], ["N", 0.3274, 0.6794, 0.8662], ["N", 0.1181, 0.5239, 0.4943], ["Si", 0.3377, 0.027, 0.548], ["O", 0.6154, 0.8314, 0.5147], ["O", 0.2648, 0.5902, 0.6524], ["N", 0.4632, 0.1794, 0.7707], ["N", 0.2149, 0.373, 0.5545], ["O", 0.4315, 0.8678, 0.4724], ["Si", 0.6752, 0.7086, 0.5184], ["O", 0.044, 0.0933, 0.5423], ["O", 0.857, 0.0865, 0.8765], ["N", 0.7777, 0.8566, 0.6051], ["O", 0.5398, 0.3366, 0.9317]]}, "definitions": "The barrier for holes is the channel's valence edge less the insulator's, and that for electrons is the insulator's conduction edge less the channel's. By our own rule, the glass's valence edge passes over one filled level for every 20 anions, which in oxides usually puts it 0.2 to 0.7 eV under the highest, and with nitrogen can put it further. Its conduction edge passes over up to as many empty levels that are spread over fewer than ten atoms.", "run_times": ["r²SCAN and HSE06 on the channel's crystal in our DFT code (8 atoms): 52 s on 16 vCPUs (AMD EPYC).", "melt, quench and vibrations of the glass with PET-MAD, 6 runs (125 atoms): 1,807 to 3,124 s each on 4 vCPUs (AMD EPYC).", "r²SCAN relaxation of the glass in our DFT code, 5 runs (125 atoms): 89 to 434 s each on 16 vCPUs (AMD EPYC).", "levels of the glass in our DFT code, once with HSE06 and twice with dielectric-dependent PBE0, 5 runs (125 atoms): 281 to 481 s each on 16 vCPUs (AMD EPYC, Intel Xeon).", "r²SCAN relaxation of the glass in our DFT code, with no result: 279 s on 16 vCPUs (AMD EPYC).", "melt and quench of the insulator on the channel with PET-MAD, 10 runs (285 atoms): 1,287 to 1,804 s each on 16 vCPUs (AMD EPYC).", "r²SCAN relaxation of the stack in our DFT code, 10 runs (285 atoms): 273 to 1,124 s each on 16 vCPUs (AMD EPYC, Intel Xeon)."]}